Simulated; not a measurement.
{"material": "amorphous Si₃₇Ge₂₇Te₃₆", "family": "selector and phase-change alloys", "design": {"base": "Ge", "second": "Si", "second_percent": 37, "third": "Te", "third_percent": 36, "fourth": null, "fourth_percent": 0}, "nominal_atomic_percent": {"Ge": 27.0, "Si": 37.0, "Te": 36.0}, "method": "One cell of this glass, which learned potentials quenched from the melt and DFT then relaxed. One cell's values scatter about the glass's. The melts were cooled under a load, which was chosen to bring six trial glasses near their measured densities. So fast a quench leaves more disorder than a real glass has, and the composition may really crystallise or unmix. VASP then calculated the cells in r²SCAN+rVV10 at one k-point, without spin. A cell counts as relaxed if no force is over 0.15 eV/Å. A learned potential proposes how the ions follow a strain or a field, and directions in which it slides are pinned. That can leave one cell's modulus a fifth too high. The moduli are Voigt's averages, an upper bound. Neighbours are counted within 0.4 Å of the sum of their covalent radii but not across four-membered rings, and their means are over the atoms. The mean bond length averages each kind of bond's median. The formation energy is from the elements' crystals and molecules, whose runs had their own cutoff and k-meshes, with no correction. The electrons' responses are plain r²SCAN's. The spectrum is of independent electrons on a finer mesh, with the empty bands raised by HSE06's shift. Tauc's line is fitted where α is 100,000 to 400,000 per cm. The index is at 1550 nm, from that spectrum alone. The index leaves out the defects' absorption, below the Tauc gap or under 0.25 eV in r²SCAN. A nearly gapless cell's index can be a fifth from the others'.", "check_against_measurements": {"summary": "Against measurements on chalcogenide films and glasses, this method's mean error, and its root-mean-square error in a change, were: density 3% low and 4% (32 cases, and 1 with no value); Young's modulus 14% low and 20% (32 cases); index 7% high and 11% (18 cases); dielectric constant κ 4% high and 24% (8 cases, and 2 with no value); Tauc gap 22% low and 29% (27 cases). Over amorphous materials of all sorts, they were 1% high and 2% for 50 bond lengths, and 1% high and 13% for 53 coordination numbers. Between like materials the Tauc gap did no better than predicting no change. There were too few cases to judge dielectric constant κ. No formation energy or thermal conductivity was compared.", "properties": {"density": {"bar": "met", "least_change_taken_as_resolved": "10%"}, "Young's modulus": {"bar": "missed, with an error in a change of 20%, against a bar of 13% and 44% for predicting no change", "least_change_taken_as_resolved": "22%"}, "refractive index": {"bar": "missed, with an error in a change of 11%, against a bar of 3.5% and 22% for predicting no change", "least_change_taken_as_resolved": "13%"}, "mean bond length": {"bar": "missed, with an error in a change of 2.7% among films, against a bar of 2% and 22% for predicting no change", "least_change_taken_as_resolved": "4%"}, "mean coordination number": {"bar": "missed, with an error in a change of 13% (15% among films), against a bar of 10% and 69% for predicting no change", "least_change_taken_as_resolved": "17%"}}, "failed": {"Tauc gap, between like materials": "an error in a change of 29%, against a bar of 9% and 24% for predicting no change"}}, "atoms_in_the_cell": {"Ge": 27, "Si": 37, "Te": 36}, "density_g_per_cm3": 4.532, "youngs_modulus_gpa": 45.683, "mean_coordination": 3.24, "mean_bond_length_angstrom": 2.506, "formation_energy_ev_per_atom": 0.1, "bulk_modulus_gpa": 30.741, "shear_modulus_gpa": 18.239, "failures": [], "structure_from_the_learned_potential": {"cubic_cell_side_angstrom": 14.098, "positions_angstrom": {"Ge": [[1.567, 9.294, 3.096], [13.223, 2.807, 7.503], [5.506, 13.918, 0.805], [6.981, 13.507, 7.89], [7.533, 4.368, 2.73], [12.472, 10.05, 8.743], [8.744, 5.126, 4.73], [5.394, 2.291, 8.876], [4.494, 1.568, 4.01], [8.826, 7.526, 4.859], [3.31, 9.681, 4.825], [7.665, 5.332, 0.482], [1.902, 11.001, 1.37], [1.573, 4.036, 7.595], [10.552, 11.823, 3.907], [5.205, 3.895, 3.239], [13.19, 8.393, 10.624], [7.276, 3.23, 13.109], [3.536, 9.394, 12.243], [7.789, 1.544, 9.405], [14.032, 13.866, 11.345], [8.658, 8.871, 1.205], [6.937, 10.765, 4.337], [4.716, 7.766, 3.982], [12.409, 9.662, 0.65], [12.253, 2.535, 9.794], [0.431, 5.703, 3.961]], "Si": [[7.631, 10.882, 1.995], [13.231, 7.372, 0.874], [10.078, 8.035, 2.918], [8.664, 12.036, 5.396], [4.836, 13.685, 11.407], [10.538, 3.635, 11.248], [4.269, 5.489, 4.813], [13.972, 10.708, 7.041], [12.408, 4.704, 3.404], [4.335, 13.423, 2.942], [10.261, 9.445, 13.563], [13.788, 7.071, 5.739], [10.362, 2.987, 0.973], [6.797, 7.555, 0.524], [3.11, 6.495, 0.923], [14.076, 11.223, 13.992], [4.716, 8.057, 1.574], [0.723, 6.341, 7.731], [6.7, 8.512, 5.08], [10.992, 4.536, 5.264], [6.912, 10.843, 12.543], [5.919, 11.526, 0.512], [11.138, 5.526, 12.556], [1.135, 7.102, 2.14], [5.544, 5.649, 6.834], [13.01, 12.815, 6.626], [4.023, 10.085, 0.522], [2.106, 4.554, 5.221], [11.434, 6.349, 2.028], [4.883, 12.778, 6.761], [4.775, 11.76, 4.613], [11.505, 12.223, 8.338], [11.529, 9.835, 2.96], [10.051, 5.257, 0.497], [2.108, 9.875, 6.977], [3.954, 4.289, 1.179], [11.741, 6.352, 6.59]], "Te": [[4.617, 3.552, 12.965], [11.39, 13.989, 10.199], [1.815, 13.104, 2.91], [13.613, 5.811, 12.989], [13.465, 9.458, 4.677], [2.151, 8.094, 8.864], [2.782, 6.837, 12.568], [3.317, 13.511, 13.368], [12.571, 5.925, 8.979], [9.385, 11.424, 12.226], [9.42, 12.671, 1.748], [8.129, 4.345, 10.71], [8.458, 1.992, 2.296], [3.393, 1.086, 10.042], [5.578, 11.435, 10.439], [0.784, 10.489, 11.747], [8.94, 11.525, 7.911], [4.168, 1.225, 6.623], [6.436, 8.334, 12.218], [7.155, 0.492, 11.829], [13.148, 13.526, 13.901], [1.985, 2.745, 1.233], [7.83, 0.292, 5.463], [10.88, 2.328, 6.37], [12.448, 13.493, 4.275], [0.09, 2.522, 11.49], [7.57, 4.151, 6.811], [1.88, 2.291, 3.991], [6.025, 8.077, 7.475], [0.422, 0.48, 7.516], [4.359, 4.767, 8.877], [10.176, 8.276, 6.975], [2.96, 11.904, 8.197], [12.564, 2.572, 2.095], [10.39, 1.693, 12.913], [10.434, 7.822, 11.54]]}}, "structure_relaxed_by_dft": {"cubic_cell_side_angstrom": 14.065, "positions_angstrom": {"Ge": [[1.576, 9.257, 3.062], [13.211, 2.792, 7.388], [5.518, 13.83, 0.759], [6.998, 13.443, 7.908], [7.422, 4.419, 2.659], [12.538, 10.07, 8.914], [8.643, 5.034, 4.696], [5.386, 2.273, 8.876], [4.495, 1.56, 3.953], [8.773, 7.437, 4.839], [3.297, 9.688, 4.806], [7.602, 5.369, 0.383], [1.939, 10.95, 1.325], [1.468, 4.063, 7.577], [10.554, 11.801, 3.907], [5.112, 3.929, 3.23], [13.221, 8.393, 10.751], [7.302, 3.211, 13.12], [3.556, 9.33, 12.151], [7.772, 1.473, 9.394], [14.024, 13.924, 11.256], [8.647, 8.859, 1.21], [6.941, 10.727, 4.346], [4.675, 7.741, 3.988], [12.374, 9.68, 0.692], [12.271, 2.725, 9.731], [0.405, 5.646, 3.896]], "Si": [[7.631, 10.861, 1.998], [13.211, 7.38, 0.877], [10.061, 7.976, 2.923], [8.687, 11.984, 5.417], [4.83, 13.564, 11.34], [10.474, 3.712, 11.194], [4.205, 5.48, 4.868], [13.998, 10.645, 7.209], [12.332, 4.65, 3.396], [4.381, 13.344, 2.897], [10.257, 9.459, 13.548], [13.653, 7.056, 5.634], [10.247, 2.976, 0.948], [6.77, 7.576, 0.508], [3.113, 6.454, 0.877], [14.041, 11.234, 13.997], [4.697, 8.021, 1.563], [0.688, 6.395, 7.64], [6.677, 8.473, 5.057], [10.904, 4.487, 5.242], [6.962, 10.822, 12.474], [5.924, 11.45, 0.48], [11.116, 5.527, 12.553], [1.158, 7.064, 2.107], [5.484, 5.633, 6.896], [13.091, 12.722, 6.688], [4.035, 10.019, 0.463], [2.033, 4.515, 5.228], [11.429, 6.319, 2.017], [4.877, 12.785, 6.764], [4.778, 11.748, 4.622], [11.558, 12.19, 8.369], [11.471, 9.796, 2.967], [9.997, 5.267, 0.509], [2.151, 9.843, 7.002], [3.883, 4.241, 1.147], [11.625, 6.318, 6.567]], "Te": [[4.614, 3.395, 12.957], [11.401, 0.015, 10.098], [1.87, 13.083, 2.842], [13.584, 5.74, 13.007], [13.446, 9.462, 4.618], [2.22, 8.033, 8.822], [2.811, 6.78, 12.485], [3.29, 13.369, 13.305], [12.537, 5.98, 8.95], [9.446, 11.457, 12.19], [9.399, 12.689, 1.762], [8.1, 4.455, 10.69], [8.268, 2.01, 2.199], [3.382, 1.072, 10.042], [5.644, 11.345, 10.326], [0.739, 10.514, 11.734], [8.948, 11.481, 7.943], [4.187, 1.253, 6.571], [6.478, 8.313, 12.142], [7.113, 0.468, 11.8], [13.184, 13.564, 13.865], [1.766, 2.864, 1.269], [7.82, 0.271, 5.442], [10.865, 2.238, 6.28], [12.562, 13.36, 4.319], [0.176, 2.612, 11.429], [7.57, 4.218, 6.918], [1.842, 2.243, 3.981], [5.967, 8.099, 7.461], [0.495, 0.513, 7.503], [4.365, 4.734, 8.996], [10.003, 8.153, 7.012], [2.959, 11.911, 8.222], [12.396, 2.477, 2.13], [10.37, 1.737, 12.835], [10.434, 7.844, 11.534]]}}, "run_times": ["melt and quench on a learned NEP in LAMMPS, and an anneal on PET-MAD-S 1.6, 6 runs (100 atoms): 1,222 to 1,264 s each on 4 vCPUs (AMD EPYC).", "r²SCAN+rVV10 relaxation in VASP, 6 runs (100 atoms): 279 to 862 s each on 16 vCPUs (AMD EPYC, Intel Xeon).", "r²SCAN response to a field in VASP, 2 runs (100 atoms): 2,330 to 2,380 s each on 16 vCPUs (AMD EPYC).", "r²SCAN+rVV10 force constants in VASP, 2 runs (100 atoms): 761 to 846 s each on 16 vCPUs (AMD EPYC).", "r²SCAN+rVV10 elastic constants in VASP, 6 runs (100 atoms): 599 to 2,266 s each on 16 vCPUs (AMD EPYC, Intel Xeon).", "HSE06 levels in VASP, 4 runs (100 atoms): 117 to 191 s each on 16 vCPUs (AMD EPYC, Intel Xeon).", "r²SCAN optical spectrum in VASP, 4 runs (100 atoms): 490 to 643 s each on 16 vCPUs (AMD EPYC).", "r²SCAN response to a field in VASP, with no result, 2 runs: 48 to 95 s each on 16 vCPUs (AMD EPYC, Intel Xeon)."]}